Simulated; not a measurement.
{"formula": "Y2Pd2In", "space_group": "P4/mbm", "property": "orbital make-up of the electronic states", "method": {"name": "r²SCAN, with Löwdin's projections of the states", "program": "our DFT code", "known_error": "In our tests on 61 crystals, our DFT code and VASP agreed within 0.05 eV on a centre and 1 point on a share nine times in ten, but another choice of orbitals often changes a share by 10 to 60% of itself, and typically moves a centre by 0.1 eV, or by 0.3 for an early metal's d and 0.7 for a metal's p."}, "notes": ["Our DFT code projects the states on free atoms' orbitals, made orthogonal by Löwdin's method, and our own script averages over energy, so counts and shares are approximate.", "A shell's centre is the mean energy of the middle 80% of its filled states, over all its element's atoms, and its marks are the means around their 10% and 90% points. Its count includes its share of the bonds, so a formally empty shell has one too.", "Energies are from the Fermi level, and states are counted down to −12 eV, or −17 for Y 4d, In 5s and In 5p. A shell may have gaps between its marks, so its centre is a mean and needn't be a level. Weight in a distant band can pull a mark far out, and the centre too.", "Densities of states are of both spins, and are converged to about 5%, except beside narrow peaks and in dips. Those at the Fermi level are averaged over about 0.1 eV, so beside a steep edge they take in its tail.", "The rest of the states lies in shells that aren't named, such as most elements' outer s, or in no orbital, as between the atoms. Most metals' empty p shells aren't projected on, so their neighbours' counts and shares take in part of that weight.", "The d shell of Y is wide enough to take in part of the neighbours' states, so its weight in the filled states and at the Fermi level can be too high.", "These states are calculated without spin–orbit coupling, which would split In 5p."], "caution": "The crystal's structure or ground state is in some doubt; see the notes after the results.", "values": {"filled_shells": {"Y 4d": {"electrons_per_atom": 1.9, "centre_eV": -2.4, "lower_mark_eV": -4.8, "upper_mark_eV": -0.3}, "Pd 4d": {"electrons_per_atom": 9.3, "centre_eV": -3.39, "lower_mark_eV": -4.2, "upper_mark_eV": -2.3}, "In 5s": {"electrons_per_atom": 1.2, "centre_eV": -5.66, "lower_mark_eV": -7.0, "upper_mark_eV": -1.9}, "In 5p": {"electrons_per_atom": 2.3, "centre_eV": -2.14, "lower_mark_eV": -4.6, "upper_mark_eV": -0.3}}, "states_at_the_fermi_level_per_eV_per_atom": 0.51, "mean_states_per_eV_per_atom_in_ranges_from_the_fermi_level": {"−1.5 to 0 eV": 0.49, "−0.3 to 0 eV": 0.58, "0 to 0.3 eV": 0.53, "0 to 1.5 eV": 0.53}, "shares_at_the_fermi_level_percent": {"Y 4d": 48, "In 5p": 24, "Pd 4d": 9, "In 5s": 1, "the rest": 17}, "states_at_the_fermi_level_per_eV_per_atom_of_its_element": {"Y 4d": 0.62, "Pd 4d": 0.12, "In 5s": 0.035, "In 5p": 0.61}}, "structure": {"cell": {"a": 7.709, "c": 3.701}, "sites": [["Y", "4g", 0.1746, 0.6746, 0], ["Pd", "4h", 0.3726, 0.8726, 0.5], ["In", "2b", 0, 0, 0.5]], "relaxed_in": "r²SCAN", "starting_structure": "a calculated one from the Materials Project"}, "ground_state": {"method": "r²SCAN", "program": "our DFT code", "energy_above_hull_meV_per_atom": 0, "magnetic_order": "none"}, "notes_on_the_results": {"notes": ["Within 1.5 eV of the Fermi level the density of states, per eV and atom and averaged over about 0.1 eV, is highest (0.70) at +0.60 eV. Within 1.5 eV of the Fermi level it is lowest (0.37) at the upper end of that range.", "The remaining notes are on the crystal's structure and ground state.", "Learned potentials relaxed some other structures of this formula and put them higher, and DFT didn't calculate them, so one may still be lower."]}, "run_times": {"this_property": ["Our DFT code, r²SCAN single point with density of states (10 atoms, 250 k-points, 1,458-point k-mesh for the density of states): 16 s on 16 vCPUs (AMD EPYC)."]}}